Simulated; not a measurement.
{"formula": "Ca3Zn3Ga8", "space_group": "Immm", "property": "Bader charges", "method": {"name": "r²SCAN, with Bader's analysis of the density", "program": "our DFT code", "known_error": "In our tests on over 100 crystals, our DFT code's and VASP's mean charges of an element differed by 0.01 e in the median, and by about 0.3 e at most, in perchlorates, where our DFT code's match a calculation with all the electrons."}, "notes": ["Sites are numbered by element in the order of the structure's list, and are given only where an element's atoms differ by 0.05 e or more.", "A Bader charge is not an oxidation state: in a salt it's usually smaller, and in an alloy it also counts how the atoms share the space.", "Our own script averages the atoms' charges, and gives any maximum of the density on a bond between two like atoms of a non-metal or metalloid to those atoms.", "Electrons between the atoms, as in an electride, count as an atom's unless the density has a maximum there."], "structure": {"cell": {"a": 4.292, "b": 9.635, "c": 12.728}, "sites": [["Ca", "2a", 0, 0, 0], ["Ca", "4i", 0, 0, 0.3019], ["Zn", "2d", 0.5, 0, 0.5], ["Zn", "4h", 0, 0.188, 0.5], ["Ga", "8l", 0, 0.2828, 0.1432], ["Ga", "8l", 0, 0.3667, 0.3447]], "relaxed_in": "r²SCAN", "starting_structure": "a calculated one from the Alexandria database"}, "values": {"mean_charges_e": {"Ca": 1.34, "Zn": -0.14, "Ga": -0.45}, "charges_of_unlike_sites_e": {"Ga1": -0.39, "Ga2": -0.51}, "mean_basin_volumes_Å3": {"Ca": 13.8, "Zn": 17.6, "Ga": 21.1}}, "ground_state": {"method": "r²SCAN", "program": "our DFT code", "energy_above_hull_meV_per_atom": 46, "magnetic_order": "none"}, "run_times": {"this_property": ["Our DFT code, r²SCAN single point with Bader charges (14 atoms, 375 k-points): 17 s on 16 vCPUs (AMD EPYC)."]}}